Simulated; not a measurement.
{"formula": "Ac5Bi2O10Cl", "space_group": "C2/m", "property": "electric field gradients and quadrupole couplings", "method": {"name": "r²SCAN", "program": "dft", "known_error": "In our tests on 74 crystals, 83 quadrupole couplings of various elements lay typically 10% from the measured ones, and within 25% four times in five, though small ones can be far off."}, "notes": ["The gradients are for atoms at rest. Vzz is the tensor's principal value of largest size. A coupling is the size of eQVzz/h, for the isotope's tabulated quadrupole moment Q (Stone, IAEA, INDC(NDS)-0833, 2021, and for Bi arXiv:2503.19488). A site's number counts its element's sites in the structure's order. The gradients are calculated with harder PAW data than usual, which can change the gradients at elements other than Bi by about a tenth.", "Spin–orbit coupling is left out, which can move the gradients at and beside Bi. In our tests it moved some heavy elements' by next to nothing, and Bi's in Bi₂Se₃ by over half.", "The remaining notes are on the crystal's structure and ground state.", "With spin–orbit coupling a gap in r²SCAN is usually too narrow, so it needn't be nearer the real one than the gap without."], "caution": "Some of these results are doubtful; see the notes after them.", "structure": {"cell": {"a": 13.279, "b": 6.097, "c": 9.554, "beta": 114.47}, "sites": [["Bi", "4i", 0.2048, 0, 0.4076], ["Ac", "2a", 0, 0, 0], ["Ac", "4i", 0.2574, 0, 0.8727], ["Ac", "4i", 0.491, 0, 0.2885], ["O", "4i", 0.3638, 0, 0.4159], ["O", "8j", 0.1242, 0.2535, 0.9184], ["O", "8j", 0.133, 0.2445, 0.2432], ["Cl", "2c", 0, 0, 0.5]], "relaxed_in": "r²SCAN", "starting_structure": "a guess, made by putting other elements into another crystal's structure, and relaxing or resizing it with learned potentials"}, "values": {"sites": {"Bi": {"Vzz_1e21_V_per_m2": -42.9, "asymmetry": 0.29, "Vzz_axis": "along c", "isotope": "209Bi", "quadrupole_coupling_size_MHz": 437, "highest_NQR_line_MHz": 72.4}, "Ac1": {"Vzz_1e21_V_per_m2": -18.0, "asymmetry": 0.51}, "Ac2": {"Vzz_1e21_V_per_m2": 43.2, "asymmetry": 0.22}, "Ac3": {"Vzz_1e21_V_per_m2": 30.3, "asymmetry": 0.78}, "O1": {"Vzz_1e21_V_per_m2": 5.94, "asymmetry": 0.24, "isotope": "17O", "quadrupole_coupling_size_MHz": 3.67, "highest_NQR_line_MHz": 1.09}, "O2": {"Vzz_1e21_V_per_m2": -0.62, "asymmetry": 0.84, "isotope": "17O", "quadrupole_coupling_size_MHz": 0.384, "highest_NQR_line_MHz": 0.104}, "O3": {"Vzz_1e21_V_per_m2": 7.3, "asymmetry": 0.09, "isotope": "17O", "quadrupole_coupling_size_MHz": 4.52, "highest_NQR_line_MHz": 1.35}, "Cl": {"Vzz_1e21_V_per_m2": 2.42, "asymmetry": 0.05, "isotope": "35Cl", "quadrupole_coupling_size_MHz": 4.79, "highest_NQR_line_MHz": 2.4}}}, "ground_state": {"method": "r²SCAN", "program": "dft", "energy_above_hull_meV_per_atom": 0, "magnetic_order": "none"}, "notes_on_the_results": {"notes": ["By Löwdin's projections, Bi's p orbital along the axis of Vzz holds 0.75 electrons, and the two across it 0.57 each on average. These counts move charge from anions to cations, so they compare only between sites with like neighbours, and to about 0.03 electron. In our tests an imbalance of under 0.2 electron followed the gradient poorly.", "Where the asymmetry is near 1, Vzz's sign and axis say little.", "The remaining notes are on the crystal's structure and ground state.", "Without spin–orbit coupling, a wide gap in r²SCAN of an oxide of Bi is typically within about 10% of the measured edge of absorption."]}, "run_times": {"this_property": ["r²SCAN single point with electric field gradients (18 atoms, 108 k-points, 800 eV cutoff): 59 s on 16 vCPUs (Intel Xeon).", "r²SCAN single point (18 atoms, 108 k-points): 32 s on 16 vCPUs (Intel Xeon).", "Together these used 24 vCPU-minutes."]}}